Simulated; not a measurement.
{"formula": "Ca2PtGa7", "space_group": "P-4m2", "property": "optical response and colour of a metal", "method": {"name": "r²SCAN", "program": "dft", "known_error": "In our tests on 21 metals, its reflectance near 633 nm missed the measured one by 4 percentage points in the median, but by 19 to 28 in copper, TiN and AuAl₂, and in an earlier test by 38 in VN."}, "notes": ["The spectrum is that of independent particles, without local fields or spin–orbit coupling. The free electrons' damping isn't calculated, but taken as 0.1 eV. The transitions between bands are smeared by 0.1 eV, and their lifetimes, which would smooth peaks and dips, are left out.", "A reflectance is a flat surface's at normal incidence, and the colour is that of its mirror reflection in daylight. They and ε are means over polarisations. The film is free-standing and has that mean ε, and the sunlight is AM1.5G. The sphere is far smaller than the wavelength, and a value for a range is a mean over photon energy.", "The lowest plasmon is taken as the first energy at which ε₁ rises through zero with an ε₂ under 2, or under 5 if that zero is sharp. The strongest peak of energy loss can lie far higher. Over 8 eV ε₁ often grazes zero, so the plasmon can be many eV wide, and another zero could have counted. Its energy hasn't been tested against measurement."], "structure": {"cell": {"a": 4.201, "c": 10.895}, "sites": [["Ca", "2g", 0, 0.5, 0.2391], ["Pt", "1a", 0, 0, 0], ["Ga", "1b", 0.5, 0.5, 0], ["Ga", "1c", 0.5, 0.5, 0.5], ["Ga", "1d", 0, 0, 0.5], ["Ga", "2g", 0, 0.5, 0.6403], ["Ga", "2g", 0, 0.5, 0.8675]], "relaxed_in": "r²SCAN", "starting_structure": "a calculated one from the Alexandria database"}, "values": {"unscreened_plasma_energy_of_free_electrons_eV": 5.04, "least_unscreened_plasma_energy_over_polarisations_eV": 3.09, "polarisation_of_plasmon_and_onset": "across c", "lowest_plasmon_eV": 13.74, "interband_onset_eV": null, "reflectance_percent": {"450 nm": 61, "550 nm": 61, "633 nm": 60, "650 nm": 60}, "permittivity_at_633_nm": {"ε1": -0.29, "ε2": 30}, "interband_ε2": {"0.5 eV": 42, "0.75 eV": 34, "1 eV": 28, "1.25 eV": 22, "1.5 eV": 19, "2 eV": 28, "3 eV": 17, "5 eV": 7.3}, "plasmonic_quality_−ε1/ε2_at_633_nm": 0.01, "colour_CIELAB": {"L*": 82, "a*": -2, "b*": -1, "C*": 3}, "sunlight_absorbed_by_an_opaque_piece_percent": 38, "daylight_through_a_10_nm_film_percent": 15, "width_of_hyperbolic_range_eV": 0.0, "absorption_of_a_small_sphere_in_water_um2_per_um3": {"400 to 700 nm": 11, "700 to 1350 nm": 5.3}, "mean_interband_ε2_from_800_to_2500_nm": 28}, "ground_state": {"method": "r²SCAN", "program": "dft", "energy_above_hull_meV_per_atom": 39, "magnetic_order": "none"}, "notes_on_the_results": {"notes": ["The free electrons' plasma energy is 5.04 eV (5.8 across c and 3.1 along c). The plasmon is given for light polarised across c, where the crystal conducts best. That polarisation's ε₁ first rises through zero at 1.44 eV, but with an ε₂ of 13 that is too damped to count as a plasmon. The lowest zero that is sharp, or has little loss, is the plasmon at 13.74 eV.", "Up to 8 eV, the mean ε₂ of the transitions between bands has a local peak of 33 at 1.9 eV. For light polarised across c, the ε₂ of the transitions between bands is already over 1 at 0.3 eV, the lowest energy that is looked at, so no onset is given. A clear window, in which it stays under 1 just above the plasmon, is looked for only where the plasmon lies under 5 eV.", "At 633 nm, by axis, ε is −1.5 + 32i across c and 2.2 + 27i along c. Depending on the polarisation, it reflects 62% across c and 57% along c, a contrast of 5 points.", "Between 0.5 and 5 eV, a small sphere of it in water absorbs with its most prominent peak at 1.42 eV, where its cross-section for each volume is 8.7 μm² per μm³ and ε is −1.4 + 14i for the polarisation that absorbs most. By 5 eV that cross-section has risen further, to 72. The sphere's plasmon needs ε₁ near −3.5 and a small ε₂.", "From 0.59 eV to 1.44 eV, ε₁ is negative for one polarisation and positive for another, and that is the widest of several such stretches. But to count as hyperbolic it has to be larger in size than ε₂ in both, and no such range is 0.05 eV wide. Within that stretch it comes nearest at 0.94 eV, where ε is −27 + 33i across c and 11 + 36i along c."]}, "run_times": {"this_property": ["r²SCAN single point with independent-particle optics (10 atoms, 300 k-points, 75-point k-mesh for the optics, 137 bands, k·p interpolation between the k-points): 1.7 min on 4 vCPUs (Intel Xeon)."]}}